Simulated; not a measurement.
{"formula": "Ru2TaAl", "space_group": "Fm-3m", "property": "Mössbauer parameters", "of": {"nucleus": "99Ru"}, "method": {"name": "r²SCAN", "program": "dft", "known_error": "In our tests its isomer shifts missed 11 measured ones by 0.06 mm/s on average, of a range of 1.9."}, "notes": ["The parameters are for atoms at rest. Velocities are for the γ ray of 89.4 keV.", "The isomer shift is against Ru metal, from the density at the nucleus by a straight line that is fitted to the measured shifts of 11 sites. Four of those are complex ions, which we calculated in salts of our own choice.", "The values leave out spin–orbit coupling."], "caution": "The crystal's structure or ground state is in some doubt; see the notes after the results.", "values": {"sites": {"Ru": {"isomer_shift_mm_per_s": -0.27, "quadrupole_coupling_mm_per_s": 0}}}, "structure": {"cell": {"a": 6.147}, "sites": [["Ru", "8c", 0.25, 0.25, 0.25], ["Ta", "4a", 0, 0, 0], ["Al", "4b", 0.5, 0.5, 0.5]], "relaxed_in": "r²SCAN", "starting_structure": "a calculated one from the Open Quantum Materials Database"}, "ground_state": {"method": "r²SCAN", "program": "dft", "energy_above_hull_meV_per_atom": 0, "magnetic_order": "none"}, "notes_on_the_results": {"notes": ["By Löwdin's projections, Ru's d orbitals hold 7.45 electrons. These counts move charge from anions to cations, so they compare only between sites with like neighbours, and to about 0.03 electron.", "The remaining notes are on the crystal's structure and ground state.", "The ground state's bands, in r²SCAN, touch or overlap only slightly, and that functional can close a real gap."]}, "run_times": {"this_property": ["r²SCAN single point with electric field gradients, 2 runs (4 atoms): 9 s (19×19×19 k-mesh) and 18 s (26×26×26 k-mesh) on 4 vCPUs (AMD EPYC).", "r²SCAN single point (4 atoms, 15×15×15 k-mesh): 7 s on 4 vCPUs (AMD EPYC).", "Together these used 2.3 vCPU-minutes."]}}